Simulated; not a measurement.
{"formula": "K3(HF)2(HSO4)(SO4)", "space_group": "C2", "property": "electronic permittivity and Born charges", "method": {"name": "HSE06 perturbation theory, with the ions held, on the structure from r²SCAN", "program": "dft", "known_error": "In our tests of HSE06 on 19 crystals without moments, the electronic permittivity was typically 2% from the measured one, and at worst 35% too low, but no tested crystal was molecular or hydrogen-bonded."}, "notes": ["The indices and the reflectance, at normal incidence, hold well below the gap and above the vibrations, and the polarisability is by Clausius and Mossotti's relation. A single permittivity is a mean over directions, and the single index and the reflectance follow from the mean electronic permittivity. The principal indices are listed lowest first, and the birefringence is their spread.", "Tensors have x along a and y in the plane of a and b, and a Born tensor is that of the atom at its site's listed position, with a row for each direction of the field. An element's sites are numbered in the structure's order.", "The structure's stability wasn't tested in HSE06.", "The remaining notes are on the crystal's structure and ground state.", "The gap in r²SCAN is typically 20 to 30% too narrow, by our tests."], "structure": {"cell": {"a": 20.543, "b": 6.138, "c": 8.217, "beta": 109.89}, "sites": [["K", "2a", 0, 0, 0], ["K", "2b", 0, 0.227, 0.5], ["K", "4c", 0.16, 0.4495, 0.0707], ["K", "4c", 0.2283, 0.4575, 0.6632], ["H", "4c", 0.0061, 0.4783, 0.1759], ["H", "4c", 0.0816, 0.7635, 0.6523], ["H", "4c", 0.1335, 0.1098, 0.3646], ["S", "4c", 0.0996, 0.7257, 0.3572], ["S", "4c", 0.1524, 0.9511, 0.862], ["O", "4c", 0.0572, 0.6292, 0.1868], ["O", "4c", 0.0789, 0.8552, 0.7521], ["O", "4c", 0.0802, 0.9607, 0.3566], ["O", "4c", 0.0833, 0.6119, 0.4976], ["O", "4c", 0.1452, 0.9946, 0.0297], ["O", "4c", 0.163, 0.1478, 0.7754], ["O", "4c", 0.1729, 0.7065, 0.3778], ["O", "4c", 0.2032, 0.7803, 0.8703], ["F", "4c", 0.0298, 0.36, 0.8373], ["F", "4c", 0.1695, 0.2215, 0.3676]], "relaxed_in": "r²SCAN", "starting_structure": "a measured one from the Crystallography Open Database"}, "values": {"electronic_permittivity": 2.08, "refractive_index": 1.44, "principal_refractive_indices": [1.437, 1.443, 1.447], "birefringence": 0.01, "reflectance_below_the_gap": 0.033, "electronic_polarisability_Å3_per_formula_unit": 15.4, "electronic_permittivity_tensor": [[2.07, 0, -0.01], [0, 2.09, 0], [-0.01, 0, 2.08]], "born_charges_e": [{"site": "K1", "mean": 1.19, "tensor": [[1.23, 0, 0.02], [0, 1.12, 0], [-0.07, 0, 1.23]]}, {"site": "K2", "mean": 1.22, "tensor": [[1.19, 0, -0.02], [0, 1.29, 0], [-0.03, 0, 1.17]]}, {"site": "K3", "mean": 1.19, "tensor": [[1.17, -0.07, -0.05], [-0.05, 1.26, 0], [-0.05, 0.05, 1.14]]}, {"site": "K4", "mean": 1.22, "tensor": [[1.24, -0.09, 0.04], [-0.04, 1.2, 0], [0.08, -0.05, 1.21]]}, {"site": "H1", "mean": 0.96, "tensor": [[1.2, 0.81, 0.15], [0.86, 1.23, 0.14], [0.36, 0.35, 0.45]]}, {"site": "H2", "mean": 0.77, "tensor": [[0.36, -0.12, -0.17], [-0.18, 0.64, 0.46], [-0.38, 0.7, 1.32]]}, {"site": "H3", "mean": 0.9, "tensor": [[1.03, 0.67, 0], [0.96, 1.29, 0.05], [-0.01, 0.03, 0.37]]}, {"site": "S1", "mean": 3.31, "tensor": [[3.17, 0.16, 0.13], [-0.26, 3.23, 0.22], [-0.2, -0.19, 3.53]]}, {"site": "S2", "mean": 3.19, "tensor": [[3.02, -0.07, -0.13], [-0.05, 3.29, 0.02], [0.18, 0.12, 3.26]]}, {"site": "O1", "mean": -1.5, "tensor": [[-1.31, -0.45, -0.39], [-0.4, -1.39, -0.53], [-0.37, -0.47, -1.79]]}, {"site": "O2", "mean": -1.3, "tensor": [[-1.21, -0.21, -0.33], [-0.21, -1.04, -0.46], [-0.36, -0.64, -1.65]]}, {"site": "O3", "mean": -1.45, "tensor": [[-1.16, -0.08, -0.03], [-0.02, -2.25, -0.03], [0.02, 0.03, -0.95]]}, {"site": "O4", "mean": -1.44, "tensor": [[-1.16, -0.22, 0.42], [-0.09, -1.2, 0.09], [0.63, 0.17, -1.96]]}, {"site": "O5", "mean": -1.27, "tensor": [[-1.09, 0.08, 0.39], [0.09, -1.01, -0.16], [0.38, -0.17, -1.7]]}, {"site": "O6", "mean": -1.27, "tensor": [[-1.0, -0.32, 0.18], [-0.31, -1.69, 0.37], [0.1, 0.31, -1.11]]}, {"site": "O7", "mean": -1.31, "tensor": [[-1.95, 0.03, -0.09], [0.16, -0.95, 0.01], [-0.03, 0.06, -1.02]]}, {"site": "O8", "mean": -1.29, "tensor": [[-1.46, 0.55, -0.01], [0.51, -1.49, 0.02], [-0.12, 0.06, -0.93]]}, {"site": "F1", "mean": -0.98, "tensor": [[-1.07, 0.45, -0.1], [0.46, -1.15, 0.07], [-0.21, 0.19, -0.71]]}, {"site": "F2", "mean": -0.94, "tensor": [[-0.98, -0.33, 0.01], [-0.51, -1.17, -0.02], [0.02, -0.04, -0.66]]}]}, "ground_state": {"method": "r²SCAN", "program": "dft", "energy_above_hull_meV_per_atom": 0, "magnetic_order": "none"}, "run_times": {"this_property": ["HSE06 single point (36 atoms, 6 k-points): 71 s on 16 vCPUs (Intel Xeon).", "HSE06 DFPT permittivity and Born charges with their ground state (36 atoms, 6 k-points, further k-points of its own for the field's response): 4.3 min on 16 vCPUs (Intel Xeon).", "Together these used 87 vCPU-minutes."]}}